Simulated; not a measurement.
{"formula": "ScAuZn11", "space_group": "C2/m", "property": "Bader charges", "method": {"name": "r²SCAN, with Bader's analysis of the density", "program": "our DFT code", "known_error": "In our tests on over 100 crystals, our DFT code's and VASP's mean charges of an element differed by 0.01 e in the median, and by about 0.3 e at most, in perchlorates, where our DFT code's match a calculation with all the electrons."}, "notes": ["Sites are numbered by element in the order of the structure's list, and are given only where an element's atoms differ by 0.05 e or more.", "A Bader charge is not an oxidation state: in a salt it's usually smaller, and in an alloy it also counts how the atoms share the space.", "Our own script averages the atoms' charges, and gives any maximum of the density on a bond between two like atoms of a non-metal or metalloid to those atoms.", "Electrons between the atoms, as in an electride, count as an atom's unless the density has a maximum there.", "The values leave out spin–orbit coupling."], "values": {"mean_charges_e": {"Sc": 1.54, "Au": -1.09, "Zn": -0.04}, "charges_of_unlike_sites_e": {"Zn1": 0.09, "Zn2": -0.14, "Zn3": -0.08, "Zn4": 0.02}, "mean_basin_volumes_Å3": {"Sc": 12.9, "Au": 21.3, "Zn": 14.8}}, "structure": {"cell": {"a": 5.124, "b": 12.388, "c": 6.695, "beta": 112.41}, "sites": [["Sc", "2a", 0, 0, 0], ["Au", "2c", 0, 0, 0.5], ["Zn", "2d", 0, 0.5, 0.5], ["Zn", "4e", 0.25, 0.25, 0], ["Zn", "8j", 0.0958, 0.3924, 0.2091], ["Zn", "8j", 0.1812, 0.1778, 0.3497]], "relaxed_in": "r²SCAN", "starting_structure": "a calculated one from the Alexandria database"}, "ground_state": {"method": "r²SCAN", "program": "our DFT code", "energy_above_hull_meV_per_atom": 23, "magnetic_order": "none"}, "run_times": {"this_property": ["Our DFT code, r²SCAN single point with Bader charges (13 atoms, 450 k-points): 26 s on 16 vCPUs (AMD EPYC)."]}}